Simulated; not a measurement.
{"film": "amorphous In–Ga–Zn oxide (In:Ga:Zn = 4:1:1)", "defect": "one added H", "series": "Added H atoms in amorphous In–Ga–Zn oxide (In:Ga:Zn = 4:1:1), from site to site", "method": "Plane-wave PAW DFT in our DFT code, at the one k-point (¼, ¼, ¼) and at the film's own fixed lattice. r²SCAN found the structures, with the middle of a smooth cutoff at 330 eV in the searches and then at 540 eV. HSE06, DD-PBE0 and HISS are single points at those structures, at 510 eV. DD-PBE0 has 1/ε∞ = 0.257 of exact exchange, by the film's calculated ε∞, and HISS is a double range-separated hybrid. An even number of electrons was relaxed without spin, and then tested for a lower magnetic state in r²SCAN, but in the hybrids only at saddles with a narrow gap. \"HSE06, relaxed\" is no single point, but has each structure converged again in HSE06. At each charge DFT relaxed starting structures about the site, and for a full shell that stayed there a learned potential proposed more. The lowest form at the site was taken, which needn't be the lowest in the cell. Where hops were searched, it then settled, step by step, into any lower minimum that it reaches with its electrons kept, either over less than 0.2 eV or, if that minimum is no hop away, by a way no higher than its lowest hop. Values are for the settled form unless they say otherwise. H was searched throughout one sphere, of radius 3.5 Å about an O, so its forms lie at different places. At +1 it's a hydroxyl. At −1 it was searched as H⁻ on metal, and separately as a hydroxyl beside two electrons that metals trap within 4.2 Å of the H, and a level takes the lower of those in each method unless it says otherwise. That second search mostly began by drawing two metals together as the O between them made way. It had no learned potential, hops or settling, so how fast its form arises is unknown, and charge 0 wasn't started from it. A formation energy has the Fermi level at the conduction edge, counts O from ½O₂ and H from ½H₂ at rest, and has Kumagai and Oba's correction for a charge's images. A level (q/q′) is the Fermi level at which those charges tie. Levels are counted from the same method's conduction edge in the perfect cell, with its atoms at rest, so a negative one is in the gap and a positive one in the band. That edge is at Γ, from a 2×2×2 mesh. Electrons that spread over more than a quarter of the atoms are the band's, and give no value. Atoms' shares and charges, lengths and harmonic wavenumbers are r²SCAN's. A free energy adds the ideal gas and three modes for each atom that comes or goes, and no other change in the film's vibrations or edges. To see whether the glass itself had relaxed, each full shell's form was undone, with any missing O put back in the best of up to 25 holes. A form one hop away wasn't, and may include such a gain. It's the end of one of the lowest few hops, and others may end lower. In, Ga and Zn count as bonded to O within 2.65, 2.35 and 2.5 Å, and to H within 2.45, 2.2 and 2.25. A bond to O is broken or made if it passes that by 0.15 Å on both sides. Coordinates are in Å from the O, the vacant site, the H or the middle of two H.", "film's_making": "The film is modelled by 7 cubic, periodic and stoichiometric cells of 174 atoms, with no surface and no hydrogen of their own. A learned potential cooled each from a melt, at 10 K/ps from 1,900 to 700 K, at no pressure. 1 more of this film's cells was dropped for beginning to crystallise. r²SCAN relaxed the cells to zero pressure, though a cube keeps a shear stress of about 1 GPa, and aged them: it put a vacancy (neutral, and +2) or a proton at each O, or a hydride beside each metal atom, relaxed, undid that and relaxed again, and kept any form that was over 0.04 eV lower with no O–O or metal–metal bond. A wider search can still find lower ones. A sputtered or ALD film isn't made so, and its structure may differ.", "known_errors": "At 34 sites r²SCAN's search was repeated with twice the effort and another seed. Of their 60 forms, 49 kept their energy within 0.05 eV. Seven came out lower, by up to 0.4 eV (about 30% of r²SCAN's gap), and four higher, by up to 0.75. Forms in five compositions were relaxed again in cells eight times as large, in r²SCAN at the lower cutoff and with no new search. Some bare vacancies then gave their electrons to the band, and fell by 0.4 to 1.5 eV (30% of r²SCAN's gap or more), so the small cell can hold forms that a film wouldn't. They were all three neutral ones whose filled level lay within 0.3 eV of the conduction edge, three of 13 from there to 0.7, and seven of nine at +1 within 0.6, but none of 13 deeper forms. With electrons kept at the defect, 39 levels moved by 0.05 eV (root mean square; 4% of that gap), and 81 formation energies by 0.06, but 20 others, in which more than five atoms move over 0.5 Å, by 0.18 (15%). At the same structures, 16 r²SCAN levels differed in VASP by 0.04 eV, and 40 formation energies by 0.07 (root mean squares; 3 and 5% of the gap). From each method's conduction edge, 29 levels lay on average 0.57 eV higher in r²SCAN than in the RPA with G₀W₀'s edge, and 0.40 higher in HSE06 (19 and 14% of G₀W₀'s gap). DD-PBE0's and HISS's differed from the RPA's by 2 and 5% of it (root mean squares), though their gaps are 17% wider. Those tests were made before the hydroxyl was searched at −1. With about twice the starts its energy stayed within 0.05 eV at 17 of 24 sites, fell at six, by up to 0.3 eV (about 25% of r²SCAN's gap), and rose at one, by 0.4. A site then also starts from the whole cell's other minima, which lowered about one in eight, by a median of 0.3 eV and up to 1.2. Others may be missed by as much. In cells eight times as large, 20 forms with two electrons trapped beside one H were relaxed again too. Five of the nine whose filled level lay over r²SCAN's conduction edge or within 0.3 eV of it gave them to the band, but none of 11 deeper ones. With their electrons kept, their levels moved by 0.05 eV (root mean square; 3% of r²SCAN's gap). With the hydroxyl, 13 r²SCAN levels differed in VASP by 0.02 eV (2% of the gap), and 11 lay on average 0.57 eV over the RPA's, HSE06's 0.36 over, DD-PBE0's 0.04 under and HISS's 0.06 over (19, 12, 1 and 2% of G₀W₀'s gap). The correction for images puts its whole charge at the H, which by a model of two point charges lowers its level by about 0.02 eV.", "lab_check": "We found no measured thermodynamic level or formation energy of this defect in an amorphous film, so those and their trends with composition are unchecked. r²SCAN and HSE06 make H a shallow donor in crystalline ZnO, In₂O₃ and β-Ga₂O₃, as H or muonium is observed to be, while DD-PBE0 and HISS put its (+1/−1) level 0.3 eV under β-Ga₂O₃'s conduction edge. In dense amorphous InGaZnO₄ each method makes the lowest H⁺ stabler than the lowest H⁻ up to the conduction edge, in all eight cells, and in HSE06 no neutral atom was stable at any of 58 sites, as measured carriers and muons imply. A hydroxyl beside two trapped electrons, which was searched after that check, is stabler than the cell's lowest H⁺ at the edge in one of them in DD-PBE0 and HISS, and in none in r²SCAN or HSE06. With no bar set, H⁻'s filled level there (at the 50 or so sites where it stood out from the valence band) was on average 27% shallower in HSE06 than a measured state that grows with H but may be OH's, and 3 to 6% deeper in HISS and DD-PBE0. Five of hydrogen's harmonic wavenumbers in crystalline ZnO and In₂O₃ were 5.3% from measured ones in r²SCAN (root mean square, with the stretches' anharmonicity taken out), which just misses our bar of 5%. HSE06's gap of amorphous InGaZnO₄ is 21% under measured ones, and DD-PBE0's and HISS's are 8 to 9% over.", "cell": {"atoms": "In48 Ga12 Zn12 O102", "side_Å": 13.24, "film's_density_g/cm³": 6.37}, "site": "cell 7, site 130, an O that was chosen at random, apart from its cell's others", "cell's_gap_eV": {"r²SCAN": 1.05, "HSE06": 2.12, "DD-PBE0": 2.87, "HISS": 3.0, "HSE06, relaxed": 2.22}, "calculated_static_permittivity_in_the_correction": 14.0, "charges": [{"charge": "+1", "starting_structures": "57, of which 14 went to another place or bonding", "hydrogen_is": "a hydroxyl", "hydrogen": [{"nearest_O_Å": 1.023, "next_O_Å": 1.56, "between_those_O_Å": 2.57, "nearest_O's_metals": "Ga at 1.98 Å (4 O), Zn at 2.05 Å (4 O), In at 2.23 Å (6 O)", "Bader_charge_e": 0.63}], "from_the_chosen_site_Å": 2.07, "film's_change": {"furthest_move": "O by 0.52 Å", "move_over_0.5_Å": "1 O"}, "atoms_within_3.5_Å_xyz": "H 0.00 0.00 0.00; O -0.94 -0.07 -0.39; O 1.32 -0.13 0.82; Zn -1.37 1.92 -0.58; Ga -2.10 -1.17 0.78; In 0.97 -2.19 0.89; O -0.50 2.31 1.25; In -1.13 -1.41 -2.16; O 0.68 -2.50 -1.16; In 0.88 1.21 2.45; O -0.93 -2.34 1.55; In 3.06 0.60 -0.18; O 2.65 -0.13 -2.06", "H's_wavenumbers_cm⁻¹": [2598, 1272, 1141], "formation_energy_eV": {"r²SCAN": -0.77, "HSE06": -0.6, "DD-PBE0": -0.27, "HISS": -0.21, "HSE06, relaxed": -0.53}, "of_which_the_images'_correction_in_r²SCAN_eV": 0.09}, {"charge": "0", "searched_without": "any start from the hydroxyl beside trapped electrons, which with one electron may be a form too, and the lowest", "starting_structures": "2, of which 2 gave electrons to the conduction band", "no_form": "r²SCAN found none here, and the hybrids weren't tried."}, {"charge": "−1", "searched_as": "H⁻ on metal", "starting_structures": "45, of which 9 went to another place or bonding and 8 gave electrons to the conduction band", "hydrogen_is": "H on metal", "hydrogen": [{"nearest_O_Å": 2.473, "its_metals": "In at 1.86 Å (4 O), In at 2.02 Å (5 O)", "Bader_charge_e": -0.45}], "from_the_chosen_site_Å": 2.92, "film's_change": {"furthest_move": "O by 0.80 Å", "move_over_0.5_Å": "2 O", "bonds_broken": "1 In–O", "bonds_made": "1 Zn–O"}, "atoms_within_3.5_Å_xyz": "H 0.00 0.00 0.00; In 0.43 0.25 -1.80; In -1.54 -1.30 0.12; O -1.62 -0.39 -1.82; O 0.23 -2.52 0.48; O -0.55 2.27 1.10; O -1.07 -0.74 2.24; O 2.06 0.37 1.59; In 0.25 0.88 2.49; O 2.31 -0.64 -1.20; In 2.27 -1.58 0.85; O 1.29 2.09 -1.57; In 3.32 1.08 -0.03; In 0.57 3.45 -0.15", "H's_wavenumbers_cm⁻¹": [1401, 1063, 692], "highest_filled_Kohn–Sham_level_with_over_8%_on_H,_where_near_or_over_the_valence_edge_eV": {"r²SCAN": -0.87, "HSE06": -1.7, "DD-PBE0": -2.44, "HISS": -2.5, "HSE06, relaxed": -1.75}, "formation_energy_eV": {"r²SCAN": 1.72, "HSE06": 1.58, "DD-PBE0": 1.25, "HISS": 1.25, "HSE06, relaxed": 1.55}, "of_which_the_images'_correction_in_r²SCAN_eV": 0.09, "a_lower_form_one_hop_away": {"hop": "H moves among the metals", "barrier_in_r²SCAN_eV": 0.98, "formation_energy_eV": {"r²SCAN": 1.32, "HSE06": 1.2, "DD-PBE0": 0.87, "HISS": 0.78, "HSE06, relaxed": 1.17}}, "to_add_for_a_free_energy_eV": {"for its H, against 0.05 bar of H₂": {"100 °C": 0.31}}}, {"charge": "−1", "searched_as": "a hydroxyl beside two trapped electrons", "starting_structures": "98, of which 62 gave electrons to the conduction band, 22 went to another place or bonding and 2 trapped their charge elsewhere in the film. The structure given was relaxed from a minimum of another search in this cell", "hydrogen_is": "a hydroxyl", "hydrogen": [{"nearest_O_Å": 0.984, "next_O_Å": 1.85, "between_those_O_Å": 2.82, "nearest_O's_metals": "In at 2.15 Å (5 O), In at 2.30 Å (6 O), In at 2.42 Å (6 O)", "Bader_charge_e": 0.61}], "trapped_electrons": {"in_a_bond_whose_level_is_mixed_with_r²SCAN's_highest_valence_state,_or_lies_under_it": "In with 3 O (and gains 0.70 e), In with 4 O (and gains 0.48 e)", "closest_of_those_metals": "In–In at 2.81 Å, against 3.69 in the perfect film"}, "from_the_chosen_site_Å": 2.9, "film's_change": {"furthest_move": "O by 2.71 Å", "move_over_0.5_Å": "4 O and 1 Zn", "bonds_broken": "3 In–O, 1 Ga–O and 1 Zn–O", "bonds_made": "4 In–O, 1 Ga–O and 2 Zn–O"}, "atoms_within_3.5_Å_xyz": "H 0.00 0.00 0.00; O 0.19 0.66 0.71; O -0.33 -1.41 -1.14; Zn -1.24 0.15 -2.11; In 1.70 -0.29 1.91; O -2.33 1.15 -0.73; O 2.24 -1.67 0.44; Ga -1.69 -2.26 -0.24; In 1.58 2.42 0.21; In -1.55 2.31 1.01; O -2.03 -1.92 1.55; O -0.02 1.37 -2.93; O -2.62 0.72 2.01; O -0.24 3.37 -0.16; O 3.30 1.09 -0.07; O 0.53 -1.38 3.16", "H's_wavenumbers_cm⁻¹": [3352, 994, 872], "trapped_electrons'_Kohn–Sham_level_eV": {"HSE06": -1.59, "DD-PBE0": -2.31, "HISS": -2.23, "HSE06, relaxed": -1.62}, "formation_energy_eV": {"r²SCAN": 0.89, "HSE06": 0.83, "DD-PBE0": 0.51, "HISS": 0.78, "HSE06, relaxed": 0.8}, "of_which_the_images'_correction_in_r²SCAN_eV": 0.07, "to_add_for_a_free_energy_eV": {"for its H, against 0.05 bar of H₂": {"100 °C": 0.44}}, "relaxed_at_+1,_in_r²SCAN_at_the_lower_cutoff": {"over_the_form_given_at_+1_eV": 1.42, "film's_furthest_atom_from_its_first_place_Å": 2.2}}], "level_(+1/−1)_from_the_conduction_edge_eV": {"r²SCAN": 0.83, "HSE06": 0.71, "DD-PBE0": 0.39, "HISS": 0.49, "HSE06, relaxed": 0.67}, "that_level_with_each_form_at_−1_eV": {"searched as H⁻ on metal": {"r²SCAN": 1.25, "HSE06": 1.09, "DD-PBE0": 0.76, "HISS": 0.73, "HSE06, relaxed": 1.04}, "searched as a hydroxyl beside two trapped electrons": {"r²SCAN": 0.83, "HSE06": 0.71, "DD-PBE0": 0.39, "HISS": 0.49, "HSE06, relaxed": 0.67}}, "that_level_with_the_lower_forms_one_hop_away_eV": {"r²SCAN": 0.83, "HSE06": 0.71, "DD-PBE0": 0.39, "HISS": 0.49, "HSE06, relaxed": 0.67}, "stable_charge_at_the_conduction_edge,_before_any_hop": {"r²SCAN": "+1", "HSE06": "+1", "DD-PBE0": "+1", "HISS": "+1", "HSE06, relaxed": "+1"}, "those_methods_agree_on_it": true, "notes": ["In the second form at −1, the film doesn't go back once the defect is undone, but in r²SCAN stays 2.30 eV over where it began."], "note_on_the_runs": "A run of rough relaxations has up to four, with the time of all and the steps of the longest.", "run_times": ["rough r²SCAN relaxations of a search, in our DFT code, 31 runs (174 to 175 atoms): 72 to 597 s each on 8 vCPUs (AMD EPYC, Intel Xeon).", "relaxations with a learned potential, and not DFT, 2 runs (175 atoms): 6 to 8 s each on one shared H100.", "r²SCAN relaxation and single point, in our DFT code, 4 runs (174 to 175 atoms): 196 to 297 s each on 8 vCPUs (AMD EPYC).", "single points in HSE06, DD-PBE0, HISS, with the search for lower states, in our DFT code, 3 runs (174 to 175 atoms): 43 to 54 s each on one H200.", "HSE06 relaxation and single point, in our DFT code, 3 runs (174 to 175 atoms): 29 to 33 s each on one H200.", "r²SCAN force constants by finite differences, in our DFT code, 3 runs (175 atoms): 295 to 551 s each on 8 vCPUs (AMD EPYC).", "the molecule H₂ in each method, in our DFT code (2 atoms): 136 s on one H200.", "rough r²SCAN relaxations of a search, in our DFT code, 27 runs (174 to 175 atoms): 249 to 2,113 s each on 4 vCPUs (AMD EPYC, Intel Xeon).", "single points in HSE06, DD-PBE0, HISS, with the search for lower states, in our DFT code (175 atoms): 41 s on one H100.", "HSE06 relaxation and single point, in our DFT code (175 atoms): 38 s on one H100.", "rough r²SCAN relaxations of a search, in our DFT code (174 atoms): 11 s on one H200.", "r²SCAN relaxation and single point, in our DFT code (174 atoms): 15 s on one H200.", "single points in r²SCAN, HSE06, DD-PBE0, HISS, with the search for lower states, in our DFT code (174 atoms): 137 s on one H200.", "single points in HSE06, with the search for lower states, in our DFT code (174 atoms): 41 s on one H200."]}